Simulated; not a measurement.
{"formula": "FePd3Pt12", "space_group": "P4/mmm", "property": "orbital make-up of the electronic states", "method": {"name": "r²SCAN, with Löwdin's projections of the states", "program": "our DFT code", "known_error": "In our tests on 61 crystals, our DFT code and VASP agreed within 0.05 eV on a centre and 1 point on a share nine times in ten, but another choice of orbitals often changes a share by 10 to 60% of itself, and typically moves a centre by 0.1 eV, or by 0.3 for an early metal's d and 0.7 for a metal's p."}, "notes": ["Our DFT code projects the states on free atoms' orbitals, made orthogonal by Löwdin's method, and our own script averages over energy, so counts and shares are approximate.", "A shell's centre is the mean energy of the middle 80% of its filled states, over all its element's atoms, and its marks are the means around their 10% and 90% points. Its count includes its share of the bonds, so a formally empty shell has one too.", "Energies are from the Fermi level, and states are counted down to −12 eV. A shell may have gaps between its marks, so its centre is a mean and needn't be a level. Weight in a distant band can pull a mark far out, and the centre too.", "Densities of states are of both spins, and are converged to about 5%, except beside narrow peaks and in dips. Those at the Fermi level are averaged over about 0.1 eV, so beside a steep edge they take in its tail.", "The rest of the states lies in shells that aren't named, such as most elements' outer s, or in no orbital, as between the atoms. Most metals' empty p shells aren't projected on, so their neighbours' counts and shares take in part of that weight.", "These states are calculated without spin–orbit coupling, which would split Pt 5d.", "The remaining notes are on the crystal's structure and ground state.", "r²SCAN puts the magnetic metals Cr, Fe and Co too low in energy beside many of their compounds, so one that has been made can seem unstable, most of all where that element is among its competing phases.", "r²SCAN can give a metal moments that are too large, or that the real one lacks, and can choose the wrong order."], "values": {"filled_shells": {"Fe 3d": {"electrons_per_atom": 6.3, "centre_eV": -4.12, "lower_mark_eV": -6.2, "upper_mark_eV": -1.4}, "Pd 4d": {"electrons_per_atom": 9.2, "centre_eV": -2.84, "lower_mark_eV": -5.6, "upper_mark_eV": -0.6}, "Pt 5d": {"electrons_per_atom": 8.9, "centre_eV": -3.4, "lower_mark_eV": -6.0, "upper_mark_eV": -0.7}}, "states_at_the_fermi_level_per_eV_per_atom": 1.23, "mean_states_per_eV_per_atom_in_ranges_from_the_fermi_level": {"−1.5 to 0 eV": 1.29, "−0.3 to 0 eV": 1.36, "0 to 0.3 eV": 1.07, "0 to 1.5 eV": 0.64}, "shares_at_the_fermi_level_percent": {"Pt 5d": 73, "Pd 4d": 19, "Fe 3d": 2, "the rest": 6}, "states_at_the_fermi_level_per_eV_per_atom_of_its_element": {"Fe 3d": 0.44, "Pd 4d": 1.23, "Pt 5d": 1.19}}, "structure": {"cell": {"a": 3.918, "c": 15.684}, "sites": [["Fe", "1a", 0, 0, 0], ["Pd", "1b", 0, 0, 0.5], ["Pd", "2g", 0, 0, 0.2483], ["Pt", "1c", 0.5, 0.5, 0], ["Pt", "1d", 0.5, 0.5, 0.5], ["Pt", "2h", 0.5, 0.5, 0.2475], ["Pt", "4i", 0, 0.5, 0.1201], ["Pt", "4i", 0, 0.5, 0.3745]], "relaxed_in": "r²SCAN", "starting_structure": "a calculated one from the Alexandria database"}, "ground_state": {"method": "r²SCAN", "program": "our DFT code", "energy_above_hull_meV_per_atom": 3, "magnetic_order": "ferromagnetic"}, "notes_on_the_results": {"notes": ["Within 1.5 eV of the Fermi level the density of states, per eV and atom and averaged over about 0.1 eV, is highest (1.39) at −0.20 eV. Within 1.5 eV of the Fermi level it is lowest (0.31) at +1.30 eV."]}, "run_times": {"this_property": ["Our DFT code, r²SCAN single point with density of states, 2 runs (16 atoms, 1,445-point k-mesh for the density of states, spin-polarised): 66 s (243 k-points) and 1.8 min (784 k-points) on 16 vCPUs (AMD EPYC)."]}}